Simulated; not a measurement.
{"formula": "ScAu5", "space_group": "P-62m", "property": "Bader charges", "method": {"name": "r²SCAN, with Bader's analysis of the density", "program": "our DFT code", "known_error": "In our tests on over 100 crystals, our DFT code's and VASP's mean charges of an element differed by 0.01 e in the median, and by about 0.3 e at most, in perchlorates, where our DFT code's match a calculation with all the electrons."}, "notes": ["Sites are numbered by element in the order of the structure's list, and are given only where an element's atoms differ by 0.05 e or more.", "A Bader charge is not an oxidation state: in a salt it's usually smaller, and in an alloy it also counts how the atoms share the space.", "Our own script averages the atoms' charges, and gives any maximum of the density on a bond between two like atoms of a non-metal or metalloid to those atoms.", "Electrons between the atoms, as in an electride, count as an atom's unless the density has a maximum there.", "The values leave out spin–orbit coupling."], "structure": {"cell": {"a": 5.037, "c": 4.881}, "sites": [["Sc", "1a", 0, 0, 0], ["Au", "2c", "1/3", "2/3", 0], ["Au", "3g", 0.3273, 0, 0.5]], "relaxed_in": "r²SCAN", "starting_structure": "a calculated one from the Alexandria database"}, "values": {"mean_charges_e": {"Sc": 1.72, "Au": -0.34}, "charges_of_unlike_sites_e": {"Au1": -0.48, "Au2": -0.25}, "mean_basin_volumes_Å3": {"Sc": 10.2, "Au": 19.4}}, "ground_state": {"method": "r²SCAN", "program": "our DFT code", "energy_above_hull_meV_per_atom": 71, "magnetic_order": "none"}, "notes_on_the_results": {"notes": ["The remaining notes are on the crystal's structure and ground state.", "Another structure of this formula, one from Alexandria in space group C2/m, lies 7 meV per atom below the crystal."]}, "run_times": {"this_property": ["Our DFT code, r²SCAN single point with Bader charges (6 atoms, 10×10×10 k-mesh): 25 s on 4 vCPUs (Intel Xeon)."]}}